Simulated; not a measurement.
{"material": "amorphous Nb₅₄Ta₄₆ oxide", "family": "optical oxide films and glasses", "design": {"base": "Nb", "second": "Ta", "second_percent": 46, "third": null, "third_percent": 0, "fourth": null, "fourth_percent": 0}, "nominal_atomic_percent": {"Nb": 15.43, "O": 71.43, "Ta": 13.14}, "method": "One cell of this glass, which learned potentials quenched from the melt and DFT then relaxed. One cell's values scatter about the glass's. Springs kept the hot anions from pairing. So fast a quench leaves more disorder than a real glass has, and the composition may really crystallise or unmix. VASP then calculated the cells in r²SCAN+rVV10 at one k-point, without spin. A cell counts as relaxed if no force is over 0.15 eV/Å. A learned potential proposes how the ions follow a strain or a field, and directions in which it slides are pinned. That can leave one cell's modulus a fifth too high. The moduli are Voigt's averages, an upper bound. Neighbours are counted within 1.32 times the cation's usual distance to its three nearest anions, and their means are over the cations. The mean bond length averages each kind of bond's median. The formation energy is from the elements' crystals and molecules, whose runs had their own cutoff and k-meshes, with no correction. The electrons' responses are plain r²SCAN's. The spectrum is of independent electrons on a finer mesh, with the empty bands raised by HSE06's shift. Tauc's line is fitted where α is 30,000 to 200,000 per cm, and no gap is given where it ends well below the cells' lowest transitions. The index is at 633 nm, from ε∞ in a finite field, with that spectrum's dispersion.", "check_against_measurements": {"summary": "Against measurements on dense films and bulk glasses of oxides and oxynitrides, this method's mean error, and its root-mean-square error in a change, were: density 1% low and 5% (45 cases); Young's modulus 18% low and 21% (29 cases); index 1% high and 3% (34 cases); dielectric constant κ 3% low and 37% (76 cases); Tauc gap 13% low and 23% (31 cases, and 1 with no value). Over amorphous materials of all sorts, they were 1% high and 2% for 50 bond lengths, and 1% high and 13% for 53 coordination numbers. No formation energy or thermal conductivity was compared.", "properties": {"density": {"bar": "met", "least_change_taken_as_resolved": "12%"}, "Young's modulus": {"bar": "missed, with an error in a change of 21% (23% among films), against a bar of 11% and 64% for predicting no change", "least_change_taken_as_resolved": "26%"}, "refractive index": {"bar": "missed, with an error in a change of 4.1% among films, against a bar of 3.5% and 19% for predicting no change", "least_change_taken_as_resolved": "7%"}, "dielectric constant κ": {"bar": "missed, with an error in a change of 37% (45% among films), against a bar of 15% and 90% for predicting no change", "least_change_taken_as_resolved": "57%"}, "Tauc gap": {"bar": "missed, with an error in a change of 23%, against a bar of 9% and 39% for predicting no change", "least_change_taken_as_resolved": "26%"}, "mean bond length": {"bar": "missed, with an error in a change of 2.7% among films, against a bar of 2% and 22% for predicting no change", "least_change_taken_as_resolved": "4%"}, "mean coordination number": {"bar": "missed, with an error in a change of 13% (15% among films), against a bar of 10% and 69% for predicting no change", "least_change_taken_as_resolved": "17%"}}}, "atoms_in_the_cell": {"Nb": 15, "O": 70, "Ta": 13}, "density_g_per_cm3": 5.795, "youngs_modulus_gpa": 85.137, "mean_coordination": 5.679, "mean_bond_length_angstrom": 1.95, "formation_energy_ev_per_atom": -2.94, "bulk_modulus_gpa": 70.74, "shear_modulus_gpa": 32.76, "failures": [], "structure_from_the_learned_potential": {"cubic_cell_side_angstrom": 11.17, "positions_angstrom": {"Nb": [[3.14, 2.582, 10.591], [1.377, 9.347, 6.077], [4.869, 0.737, 1.827], [9.427, 0.03, 6.034], [5.582, 3.819, 7.801], [9.589, 3.834, 11.055], [0.485, 2.791, 5.721], [9.013, 7.614, 5.439], [7.137, 0.025, 3.654], [9.296, 9.199, 2.35], [9.79, 0.892, 9.268], [1.745, 9.861, 2.515], [0.512, 6.088, 4.767], [3.263, 1.002, 7.651], [3.855, 7.159, 7.861]], "O": [[2.785, 8.064, 2.163], [5.337, 0.302, 3.817], [7.838, 8.93, 9.661], [5.029, 5.917, 7.005], [9.468, 11.019, 1.603], [6.486, 0.037, 1.565], [1.083, 2.9, 3.827], [0.726, 0.359, 2.701], [0.165, 7.918, 5.4], [2.234, 6.674, 4.311], [0.251, 4.51, 0.365], [3.998, 4.235, 10.906], [8.886, 8.266, 0.881], [10.27, 3.547, 6.769], [2.579, 5.826, 8.443], [4.723, 9.086, 0.159], [10.243, 1.69, 4.845], [2.72, 0.932, 9.401], [9.313, 7.618, 3.659], [4.563, 1.514, 0.1], [2.646, 10.605, 6.945], [1.69, 9.352, 0.34], [6.076, 4.811, 9.361], [3.296, 10.88, 1.975], [10.451, 2.746, 1.895], [1.965, 6.458, 11.048], [10.53, 2.237, 10.252], [5.366, 3.739, 5.875], [10.804, 10.656, 9.963], [7.272, 4.482, 3.925], [2.841, 7.95, 6.601], [4.973, 6.08, 4.04], [10.395, 1.101, 7.463], [0.021, 8.996, 2.463], [7.235, 7.028, 5.515], [8.703, 6.614, 8.477], [9.084, 9.28, 6.226], [8.164, 3.143, 0.836], [7.46, 9.415, 3.23], [1.954, 2.055, 6.588], [2.566, 8.478, 9.405], [4.462, 7.0, 9.929], [0.098, 5.319, 3.138], [1.726, 3.426, 9.552], [0.567, 9.107, 7.866], [10.686, 7.786, 10.131], [1.126, 4.645, 5.745], [2.657, 4.807, 2.405], [7.519, 4.742, 6.83], [4.381, 6.581, 1.178], [6.784, 7.044, 10.768], [8.039, 1.073, 9.924], [9.417, 10.745, 4.006], [8.863, 3.843, 9.236], [5.391, 2.57, 2.459], [6.378, 4.833, 1.31], [5.268, 8.511, 8.132], [2.185, 9.597, 4.28], [4.093, 2.931, 8.427], [9.89, 5.976, 5.975], [8.044, 1.761, 3.057], [10.961, 5.389, 8.721], [5.893, 10.638, 9.687], [6.789, 2.448, 8.082], [9.032, 5.628, 11.133], [5.09, 0.615, 7.432], [7.629, 0.504, 5.462], [0.143, 10.647, 5.719], [2.101, 2.587, 1.003], [8.34, 11.017, 7.788]], "Ta": [[3.144, 7.979, 0.126], [10.186, 1.08, 2.878], [9.238, 4.875, 7.711], [6.256, 5.352, 5.318], [5.467, 5.536, 11.008], [7.041, 3.37, 2.405], [1.323, 5.227, 9.711], [6.774, 0.571, 8.492], [8.758, 7.348, 10.23], [0.999, 3.771, 2.12], [0.729, 9.105, 9.721], [5.924, 8.707, 9.881], [3.498, 6.368, 2.918]]}}, "structure_relaxed_by_dft": {"cubic_cell_side_angstrom": 11.172, "positions_angstrom": {"Nb": [[3.147, 2.565, 10.588], [1.378, 9.347, 6.054], [4.891, 0.742, 1.818], [9.439, 0.04, 6.031], [5.599, 3.8, 7.804], [9.603, 3.82, 11.068], [0.474, 2.763, 5.748], [9.018, 7.611, 5.481], [7.145, 0.026, 3.661], [9.304, 9.205, 2.353], [9.793, 0.889, 9.257], [1.744, 9.886, 2.49], [0.492, 6.064, 4.774], [3.271, 0.993, 7.66], [3.851, 7.169, 7.867]], "O": [[2.785, 8.078, 2.158], [5.342, 0.307, 3.809], [7.85, 8.931, 9.647], [5.024, 5.946, 6.98], [9.448, 11.018, 1.608], [6.516, 0.055, 1.564], [1.049, 2.868, 3.823], [0.701, 0.357, 2.67], [0.164, 7.903, 5.443], [2.206, 6.676, 4.305], [0.273, 4.517, 0.36], [4.006, 4.223, 10.908], [8.907, 8.257, 0.877], [10.267, 3.53, 6.779], [2.593, 5.83, 8.466], [4.739, 9.09, 0.188], [10.216, 1.693, 4.838], [2.706, 0.912, 9.41], [9.319, 7.636, 3.704], [4.589, 1.505, 0.085], [2.642, 10.617, 6.931], [1.699, 9.378, 0.342], [6.05, 4.831, 9.345], [3.304, 10.894, 1.969], [10.442, 2.761, 1.847], [1.961, 6.482, 11.047], [10.539, 2.254, 10.216], [5.331, 3.745, 5.89], [10.799, 10.665, 9.982], [7.256, 4.482, 3.942], [2.829, 7.959, 6.607], [4.958, 6.074, 4.037], [10.423, 1.103, 7.44], [0.018, 8.997, 2.461], [7.237, 7.022, 5.549], [8.712, 6.612, 8.47], [9.103, 9.303, 6.215], [8.159, 3.148, 0.835], [7.46, 9.415, 3.233], [1.971, 2.063, 6.6], [2.593, 8.505, 9.4], [4.466, 7.016, 9.934], [0.072, 5.289, 3.15], [1.738, 3.425, 9.558], [0.574, 9.147, 7.862], [10.701, 7.789, 10.099], [1.117, 4.617, 5.737], [2.636, 4.827, 2.383], [7.495, 4.72, 6.846], [4.365, 6.578, 1.165], [6.796, 7.043, 10.764], [8.05, 1.079, 9.945], [9.417, 10.75, 3.996], [8.842, 3.84, 9.247], [5.393, 2.574, 2.458], [6.378, 4.837, 1.31], [5.278, 8.512, 8.136], [2.186, 9.6, 4.257], [4.114, 2.903, 8.469], [9.887, 5.954, 5.986], [8.056, 1.766, 3.056], [10.967, 5.358, 8.716], [5.893, 10.635, 9.715], [6.807, 2.431, 8.085], [9.044, 5.62, 11.119], [5.103, 0.603, 7.45], [7.639, 0.515, 5.47], [0.157, 10.657, 5.682], [2.108, 2.574, 1.011], [8.364, 11.021, 7.801]], "Ta": [[3.153, 7.987, 0.126], [10.167, 1.108, 2.881], [9.223, 4.869, 7.722], [6.23, 5.369, 5.332], [5.459, 5.543, 11.013], [7.044, 3.381, 2.409], [1.317, 5.226, 9.73], [6.788, 0.558, 8.515], [8.775, 7.351, 10.237], [1.007, 3.751, 2.125], [0.744, 9.128, 9.712], [5.93, 8.703, 9.891], [3.478, 6.389, 2.92]]}}, "run_times": ["melt and quench on the learned potential PET-MAD-S 1.6 (with VASP's single points, to correct its pressure), 6 runs (98 atoms): 6,419 to 8,596 s each on 4 vCPUs (AMD EPYC).", "r²SCAN+rVV10 relaxation in VASP, 6 runs (98 atoms): 441 to 1,581 s each on 16 vCPUs (AMD EPYC).", "r²SCAN response to a field in VASP, 4 runs (98 atoms): 1,328 to 3,802 s each on 16 vCPUs (AMD EPYC, Intel Xeon).", "r²SCAN response to a field in VASP (again, by damped steps, as the Born charges had missed their sum rule), 2 runs (98 atoms): 6,136 to 6,689 s each on 16 vCPUs (AMD EPYC).", "r²SCAN+rVV10 force constants in VASP, 4 runs (98 atoms): 572 to 1,196 s each on 16 vCPUs (AMD EPYC, Intel Xeon).", "r²SCAN+rVV10 elastic constants in VASP, 6 runs (98 atoms): 820 to 1,947 s each on 16 vCPUs (AMD EPYC, Intel Xeon).", "HSE06 levels in VASP, 4 runs (98 atoms): 222 to 351 s each on 16 vCPUs (AMD EPYC, Intel Xeon).", "r²SCAN optical spectrum in VASP, 4 runs (98 atoms): 706 to 1,105 s each on 16 vCPUs (AMD EPYC, Intel Xeon)."]}